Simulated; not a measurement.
{"material": "NiAl(110) on Si-ended Ti₃SiC₂(0001) (312 MAX structure)", "family": "metal films on conducting carbides and nitrides", "design": {"metal": "NiAl(110)", "substrate": "Ti3SiC2(0001):Si"}, "interface": "NiAl(110) on Si-ended Ti₃SiC₂(0001) (312 MAX structure)", "metal_structure": "caesium chloride", "model": "A clean film on a clean face, at 0 K. It is strained to a common cell with at least six of its atoms to a layer, and never to a smaller one or a multiple of that, even where the two lattices match, so it usually meets the face at many different sites. The work of adhesion is the work to part them, or twice the metal's surface energy if that is less. The contact angle follows from it by the Young–Dupré equation.", "method": "r²SCAN+rVV10 with PAW at 450 eV, in the DFT code. The learned potential PET-MAD searched for the face's reconstruction and the film's placing, and DFT relaxed the lowest that it found, with the ceramic's lower half held and the film's outer layers rigid. There is no dipole correction. Each material's crystal and surface energy, and an insulator's band edges, were calculated once beforehand, and aren't among this design's timed runs.", "check_against_measurements": {"summary": "The work of adhesion was compared with published wetting, mostly read at second hand (Samsonov 1980, Xiao 1996, Nicholas 1998, Frage 2002, and others). Nearly all is of liquid drops, whose works were divided by 0.78, the median ratio of the liquids' measured tensions to the calculated surface energies. Only six pairs on these crystals were scored, too few for a verdict. Changes between Ag, Cu, Co and Ni on TiN were 0.89 J/m² off, against 1.68 for predicting none. The one change of substrate was 2.7 J/m² off, against a single doubtful angle for Co on ZrN, so the least change is supported only for a change of metal. On TiN and TiC, Ag, Cu, Co and Sn came out 0.5 to 1.2 J/m² too high. Pairs that reacted in the laboratory or were disputed were left out, though some are allowed here, such as Co on TiC. The angle was not scored, and the height is unchecked. Those six are all on the rock salt structure. Two that were found later, Cu on Mo₂C and Ag on Ti₂SnC, were missed by 0.1 and 0.2 J/m². The second was calculated to wet fully, so its value is just twice silver's surface energy. The other structures are unchecked, as are films of Sb, Bi and compounds.", "properties": {"work of adhesion": {"bar": "missed, with an error in a change of 1.30 J/m² where at most 0.45 was allowed, on 4 independent changes where 8 were needed", "least_change_taken_as_resolved": "1.5 J/m²"}}}, "warnings": ["This face's ending names its highest atoms, or an ionic crystal's highest cation, which needn't make up its whole outer plane.", "The film is perfectly ordered, and none of its elements is let gather at a face. Its contact angle is only formal."], "work_of_adhesion_J_per_m2": 3.07, "work_to_part_J_per_m2": 3.07, "work_to_part_before_sides_relax_J_per_m2": 3.99, "work_to_part_by_PET_MAD_J_per_m2": 3.06, "contact_angle_degrees": 58, "metal_surface_energy_J_per_m2": 2.0, "ceramic_surface_energy_mean_of_both_faces_J_per_m2": 3.21, "first_layer_above_highest_ceramic_atom_angstrom": 1.88, "first_layer_to_nearest_ceramic_atom": {"Al–Ti": {"least_angstrom": 4.23, "mean_angstrom": 4.37}, "Al–C": {"least_angstrom": 5.27, "mean_angstrom": 5.45}, "Al–Si": {"least_angstrom": 2.48, "mean_angstrom": 2.61}, "Ni–Ti": {"least_angstrom": 3.63, "mean_angstrom": 4.2}, "Ni–C": {"least_angstrom": 5.01, "mean_angstrom": 5.25}, "Ni–Si": {"least_angstrom": 2.28, "mean_angstrom": 2.32}}, "in_the_top_angstrom_of_a_cell_of_the_bare_face": "1 Si", "area_angstrom2": 89.3, "film_principal_strains": [0.0153, -0.0478], "angle_as_laid_between_film_shortest_in_plane_bond_and_face_shortest_repeat_degrees": 7.6, "k_mesh": [3, 3, 1], "crystals": ["Ti₃SiC₂ is indexed in P63/mmc, with a = 3.062 Å, c = 17.650 Å, as DFT relaxed it. It started from the Crystallography Open Database's entry 9009647, which PET-MAD relaxed first.", "NiAl is indexed in Pm-3m, with a = 2.857 Å, as DFT relaxed it. It started from the Crystallography Open Database's entry 9008802, which PET-MAD relaxed first."], "structure_relaxed_by_PET_MAD": {"cell_angstrom": [[-7.654, 2.651, 0.0], [-3.062, -10.605, 0.0], [0.0, 0.0, 34.912]], "elements": ["Ti", "Ti", "Ti", "Ti", "Ti", "Ti", "Ti", "Ti", "Ti", "Ti", "Ti", "C", "C", "C", "C", "C", "C", "C", "C", "C", "C", "C", "Ti", "Ti", "Ti", "Ti", "Ti", "Ti", "Ti", "Ti", "Ti", "Ti", "Ti", "C", "C", "C", "C", "C", "C", "C", "C", "C", "C", "C", "Ti", "Ti", "Ti", "Ti", "Ti", "Ti", "Ti", "Ti", "Ti", "Ti", "Ti", "Si", "Si", "Si", "Si", "Si", "Si", "Si", "Si", "Si", "Si", "Si", "Ti", "Ti", "Ti", "Ti", "Ti", "Ti", "Ti", "Ti", "Ti", "Ti", "Ti", "C", "C", "C", "C", "C", "C", "C", "C", "C", "C", "C", "Ti", "Ti", "Ti", "Ti", "Ti", "Ti", "Ti", "Ti", "Ti", "Ti", "Ti", "C", "C", "C", "C", "C", "C", "C", "C", "C", "C", "C", "Ti", "Ti", "Ti", "Ti", "Ti", "Ti", "Ti", "Ti", "Ti", "Ti", "Ti", "Si", "Si", "Si", "Si", "Si", "Si", "Si", "Si", "Si", "Si", "Si", "Al", "Al", "Al", "Al", "Al", "Al", "Al", "Al", "Ni", "Ni", "Ni", "Ni", "Ni", "Ni", "Ni", "Ni", "Al", "Al", "Al", "Al", "Al", "Al", "Al", "Al", "Ni", "Ni", "Ni", "Ni", "Ni", "Ni", "Ni", "Ni", "Al", "Al", "Al", "Al", "Al", "Al", "Al", "Al", "Ni", "Ni", "Ni", "Ni", "Ni", "Ni", "Ni", "Ni", "Al", "Al", "Al", "Al", "Al", "Al", "Al", "Al", "Ni", "Ni", "Ni", "Ni", "Ni", "Ni", "Ni", "Ni"], "positions_angstrom": [[-7.653, -6.186, 5.5], [-3.06, -8.837, 5.5], [-6.122, -3.534, 5.5], [-9.184, -3.534, 5.5], [-4.591, -6.186, 5.5], [-4.591, -0.883, 5.5], [-7.653, -0.883, 5.5], [-3.06, -3.534, 5.5], [-6.122, -8.837, 5.5], [-6.122, 1.769, 5.5], [-1.53, -0.883, 5.5], [-6.122, -7.069, 6.531], [-9.184, -7.069, 6.531], [-4.591, -4.418, 6.531], [-7.653, -4.418, 6.531], [-3.061, -7.069, 6.531], [-3.061, -1.767, 6.531], [-6.122, -1.767, 6.531], [-1.53, -4.418, 6.531], [-4.591, -9.721, 6.531], [-4.591, 0.885, 6.531], [-7.653, 0.885, 6.531], [-4.592, -7.953, 7.865], [-7.653, -7.953, 7.865], [-3.061, -5.302, 7.865], [-6.122, -5.302, 7.865], [-9.184, -5.302, 7.865], [-1.53, -2.651, 7.865], [-4.592, -2.651, 7.865], [-7.653, -2.651, 7.865], [-10.715, -7.953, 7.865], [-3.061, 0.001, 7.865], [-6.122, 0.001, 7.865], [-7.653, -6.186, 9.128], [-3.061, -8.837, 9.128], [-6.123, -3.534, 9.128], [-9.184, -3.534, 9.128], [-4.592, -6.186, 9.128], [-4.592, -0.883, 9.128], [-7.653, -0.883, 9.128], [-3.061, -3.534, 9.128], [-6.123, -8.837, 9.128], [-6.123, 1.768, 9.128], [-1.53, -0.883, 9.128], [-6.123, -7.07, 10.231], [-9.184, -7.07, 10.231], [-4.592, -4.418, 10.231], [-7.654, -4.418, 10.231], [-3.061, -7.07, 10.231], [-3.061, -1.767, 10.231], [-6.123, -1.767, 10.231], [-1.531, -4.418, 10.231], [-4.592, -9.721, 10.231], [-4.592, 0.884, 10.231], [-7.654, 0.884, 10.231], [-4.592, -7.954, 12.272], [-7.654, -7.954, 12.272], [-3.062, -5.303, 12.272], [-6.123, -5.303, 12.272], [-9.185, -5.303, 12.272], [-1.531, -2.651, 12.272], [-4.592, -2.651, 12.272], [-7.654, -2.651, 12.272], [0.0, 0.0, 12.272], [-3.062, 0.0, 12.272], [-6.123, 0.0, 12.272], [-6.122, -7.071, 14.303], [-9.179, -7.073, 14.306], [-4.592, -4.417, 14.305], [-7.649, -4.42, 14.305], [-3.058, -7.072, 14.301], [-3.06, -1.767, 14.306], [-6.122, -1.767, 14.306], [-1.529, -4.418, 14.304], [-4.588, -9.723, 14.304], [-4.589, 0.882, 14.306], [-7.65, 0.882, 14.305], [-7.646, -6.194, 15.418], [-3.055, -8.843, 15.409], [-6.119, -3.539, 15.418], [-9.182, -3.54, 15.41], [-4.594, -6.186, 15.407], [-4.593, -0.889, 15.417], [-7.652, -0.886, 15.415], [-3.061, -3.532, 15.413], [-6.124, -8.844, 15.408], [-6.115, 1.762, 15.414], [-1.527, -0.887, 15.412], [-4.61, -7.944, 16.694], [-7.648, -7.96, 16.737], [-3.071, -5.299, 16.696], [-6.121, -5.308, 16.732], [-9.16, -5.313, 16.688], [-1.531, -2.641, 16.71], [-4.596, -2.653, 16.716], [-7.649, -2.658, 16.703], [-3.047, -10.623, 16.703], [-3.063, -0.006, 16.722], [-6.121, 0.004, 16.712], [-6.114, -7.056, 18.021], [-9.146, -7.113, 18.032], [-4.596, -4.426, 18.03], [-7.633, -4.439, 18.017], [-3.082, -7.058, 17.951], [-3.052, -1.767, 18.029], [-6.126, -1.772, 17.992], [-1.55, -4.424, 17.967], [-4.595, -9.742, 17.939], [-4.587, 0.887, 18.008], [-7.655, 0.902, 18.024], [-7.644, -6.176, 19.163], [-3.05, -8.84, 18.951], [-6.129, -3.512, 19.139], [-9.193, -3.57, 19.044], [-4.579, -6.171, 19.144], [-4.61, -0.873, 19.11], [-7.682, -0.891, 19.072], [-3.059, -3.523, 19.098], [-6.071, -8.829, 19.112], [-6.113, 1.702, 19.163], [-1.527, -0.847, 19.151], [-4.171, -9.337, 21.124], [-6.709, -7.479, 21.35], [-2.784, -5.869, 21.229], [-5.718, -4.96, 21.337], [-9.532, -5.493, 21.07], [-1.672, -2.926, 21.242], [-4.525, -2.666, 21.179], [-7.984, -2.47, 21.077], [-3.184, -11.6, 21.364], [-3.789, 0.609, 21.257], [-6.22, -0.3, 21.088], [-9.305, -9.459, 23.337], [-13.192, -8.138, 23.353], [-10.042, -12.091, 23.354], [-13.91, -10.742, 23.404], [-10.829, -14.726, 23.229], [-14.652, -13.386, 23.388], [-11.648, -17.377, 23.215], [-15.453, -16.047, 23.312], [-10.916, -7.457, 23.166], [-7.067, -8.743, 23.284], [-11.665, -10.081, 23.306], [-7.797, -11.483, 22.703], [-12.337, -12.674, 22.955], [-8.478, -14.118, 23.218], [-13.136, -15.365, 23.191], [-9.31, -16.732, 23.243], [-11.229, -8.751, 25.353], [-7.422, -10.12, 25.331], [-11.999, -11.458, 25.327], [-8.16, -12.72, 25.31], [-12.734, -14.063, 25.308], [-8.935, -15.4, 25.351], [-13.528, -16.727, 25.315], [-9.699, -18.045, 25.36], [-8.923, -8.105, 25.292], [-12.792, -6.784, 25.312], [-9.749, -10.74, 25.369], [-13.493, -9.454, 25.4], [-10.426, -13.431, 25.322], [-14.314, -12.063, 25.385], [-11.224, -16.061, 25.273], [-15.032, -14.739, 25.316], [-9.319, -9.434, 27.392], [-13.146, -8.108, 27.392], [-10.084, -12.085, 27.392], [-13.911, -10.759, 27.392], [-10.849, -14.736, 27.392], [-14.676, -13.411, 27.392], [-11.615, -17.388, 27.392], [-15.442, -16.062, 27.392], [-10.849, -7.445, 27.392], [-7.022, -8.771, 27.392], [-11.615, -10.096, 27.392], [-7.788, -11.422, 27.392], [-12.38, -12.748, 27.392], [-8.553, -14.074, 27.392], [-13.146, -15.399, 27.392], [-9.319, -16.725, 27.392], [-11.232, -8.771, 29.412], [-7.405, -10.096, 29.412], [-11.997, -11.422, 29.412], [-8.171, -12.748, 29.412], [-12.763, -14.074, 29.412], [-8.936, -15.399, 29.412], [-13.528, -16.725, 29.412], [-9.701, -18.05, 29.412], [-8.936, -8.108, 29.412], [-12.763, -6.782, 29.412], [-9.701, -10.759, 29.412], [-13.528, -9.434, 29.412], [-10.467, -13.411, 29.412], [-14.294, -12.085, 29.412], [-11.232, -16.062, 29.412], [-15.059, -14.736, 29.412]]}, "structure_relaxed_by_DFT": {"cell_angstrom": [[-7.654, 2.651, 0.0], [-3.062, -10.605, 0.0], [0.0, 0.0, 34.912]], "elements": ["Ti", "Ti", "Ti", "Ti", "Ti", "Ti", "Ti", "Ti", "Ti", "Ti", "Ti", "C", "C", "C", "C", "C", "C", "C", "C", "C", "C", "C", "Ti", "Ti", "Ti", "Ti", "Ti", "Ti", "Ti", "Ti", "Ti", "Ti", "Ti", "C", "C", "C", "C", "C", "C", "C", "C", "C", "C", "C", "Ti", "Ti", "Ti", "Ti", "Ti", "Ti", "Ti", "Ti", "Ti", "Ti", "Ti", "Si", "Si", "Si", "Si", "Si", "Si", "Si", "Si", "Si", "Si", "Si", "Ti", "Ti", "Ti", "Ti", "Ti", "Ti", "Ti", "Ti", "Ti", "Ti", "Ti", "C", "C", "C", "C", "C", "C", "C", "C", "C", "C", "C", "Ti", "Ti", "Ti", "Ti", "Ti", "Ti", "Ti", "Ti", "Ti", "Ti", "Ti", "C", "C", "C", "C", "C", "C", "C", "C", "C", "C", "C", "Ti", "Ti", "Ti", "Ti", "Ti", "Ti", "Ti", "Ti", "Ti", "Ti", "Ti", "Si", "Si", "Si", "Si", "Si", "Si", "Si", "Si", "Si", "Si", "Si", "Al", "Al", "Al", "Al", "Al", "Al", "Al", "Al", "Ni", "Ni", "Ni", "Ni", "Ni", "Ni", "Ni", "Ni", "Al", "Al", "Al", "Al", "Al", "Al", "Al", "Al", "Ni", "Ni", "Ni", "Ni", "Ni", "Ni", "Ni", "Ni", "Al", "Al", "Al", "Al", "Al", "Al", "Al", "Al", "Ni", "Ni", "Ni", "Ni", "Ni", "Ni", "Ni", "Ni", "Al", "Al", "Al", "Al", "Al", "Al", "Al", "Al", "Ni", "Ni", "Ni", "Ni", "Ni", "Ni", "Ni", "Ni"], "positions_angstrom": [[-7.653, -6.186, 5.5], [-3.06, -8.837, 5.5], [-6.122, -3.534, 5.5], [-9.184, -3.534, 5.5], [-4.591, -6.186, 5.5], [-4.591, -0.883, 5.5], [-7.653, -0.883, 5.5], [-3.06, -3.534, 5.5], [-6.122, -8.837, 5.5], [-6.122, 1.769, 5.5], [-1.53, -0.883, 5.5], [-6.122, -7.069, 6.531], [-9.184, -7.069, 6.531], [-4.591, -4.418, 6.531], [-7.653, -4.418, 6.531], [-3.061, -7.069, 6.531], [-3.061, -1.767, 6.531], [-6.122, -1.767, 6.531], [-1.53, -4.418, 6.531], [-4.591, -9.721, 6.531], [-4.591, 0.885, 6.531], [-7.653, 0.885, 6.531], [-4.592, -7.953, 7.865], [-7.653, -7.953, 7.865], [-3.061, -5.302, 7.865], [-6.122, -5.302, 7.865], [-9.184, -5.302, 7.865], [-1.53, -2.651, 7.865], [-4.592, -2.651, 7.865], [-7.653, -2.651, 7.865], [-10.715, -7.953, 7.865], [-3.061, 0.001, 7.865], [-6.122, 0.001, 7.865], [-7.653, -6.186, 9.128], [-3.061, -8.837, 9.128], [-6.123, -3.534, 9.128], [-9.184, -3.534, 9.128], [-4.592, -6.186, 9.128], [-4.592, -0.883, 9.128], [-7.653, -0.883, 9.128], [-3.061, -3.534, 9.128], [-6.123, -8.837, 9.128], [-6.123, 1.768, 9.128], [-1.53, -0.883, 9.128], [-6.123, -7.07, 10.231], [-9.184, -7.07, 10.231], [-4.592, -4.418, 10.231], [-7.654, -4.418, 10.231], [-3.061, -7.07, 10.231], [-3.061, -1.767, 10.231], [-6.123, -1.767, 10.231], [-1.531, -4.418, 10.231], [-4.592, -9.721, 10.231], [-4.592, 0.884, 10.231], [-7.654, 0.884, 10.231], [-4.592, -7.954, 12.272], [-7.654, -7.954, 12.272], [-3.062, -5.303, 12.272], [-6.123, -5.303, 12.272], [-9.185, -5.303, 12.272], [-1.531, -2.651, 12.272], [-4.592, -2.651, 12.272], [-7.654, -2.651, 12.272], [0.0, 0.0, 12.272], [-3.062, 0.0, 12.272], [-6.123, 0.0, 12.272], [-6.122, -7.068, 14.3], [-9.176, -7.074, 14.302], [-4.588, -4.418, 14.304], [-7.644, -4.42, 14.3], [-3.056, -7.071, 14.294], [-3.058, -1.766, 14.305], [-6.119, -1.768, 14.3], [-1.526, -4.419, 14.299], [-4.588, -9.723, 14.296], [-4.588, 0.883, 14.302], [-7.649, 0.882, 14.301], [-7.645, -6.188, 15.417], [-3.054, -8.841, 15.402], [-6.116, -3.535, 15.416], [-9.177, -3.536, 15.407], [-4.588, -6.186, 15.407], [-4.591, -0.884, 15.413], [-7.649, -0.883, 15.413], [-3.06, -3.533, 15.412], [-6.12, -8.837, 15.407], [-6.116, 1.767, 15.414], [-1.528, -0.886, 15.411], [-4.595, -7.95, 16.666], [-7.638, -7.954, 16.7], [-3.056, -5.303, 16.675], [-6.116, -5.301, 16.703], [-9.162, -5.308, 16.666], [-1.532, -2.645, 16.686], [-4.592, -2.652, 16.691], [-7.642, -2.651, 16.678], [-3.053, -10.618, 16.673], [-3.059, 0.001, 16.689], [-6.118, -0.002, 16.682], [-6.107, -7.057, 17.988], [-9.149, -7.095, 17.996], [-4.59, -4.427, 17.999], [-7.628, -4.432, 17.984], [-3.067, -7.066, 17.934], [-3.056, -1.766, 17.999], [-6.121, -1.766, 17.968], [-1.536, -4.425, 17.948], [-4.594, -9.732, 17.922], [-4.592, 0.892, 17.974], [-7.648, 0.904, 17.992], [-7.634, -6.173, 19.123], [-3.05, -8.842, 18.944], [-6.118, -3.513, 19.111], [-9.178, -3.574, 19.022], [-4.565, -6.177, 19.092], [-4.607, -0.87, 19.072], [-7.676, -0.892, 19.044], [-3.05, -3.528, 19.057], [-6.084, -8.825, 19.076], [-6.114, 1.721, 19.107], [-1.529, -0.85, 19.094], [-4.208, -9.279, 21.096], [-6.819, -7.482, 21.296], [-2.775, -5.878, 21.198], [-5.724, -4.994, 21.26], [-9.474, -5.506, 21.026], [-1.692, -2.896, 21.191], [-4.505, -2.646, 21.127], [-8.022, -2.459, 21.048], [-3.197, -11.568, 21.314], [-3.787, 0.604, 21.217], [-6.204, -0.282, 21.051], [-9.328, -9.442, 23.3], [-13.212, -8.124, 23.327], [-10.057, -12.082, 23.327], [-13.922, -10.754, 23.353], [-10.834, -14.725, 23.249], [-14.667, -13.404, 23.342], [-11.673, -17.378, 23.224], [-15.467, -16.039, 23.291], [-10.951, -7.445, 23.124], [-7.091, -8.721, 23.242], [-11.676, -10.065, 23.251], [-7.808, -11.481, 22.702], [-12.347, -12.69, 22.961], [-8.503, -14.138, 23.119], [-13.118, -15.385, 23.127], [-9.325, -16.739, 23.195], [-11.236, -8.738, 25.304], [-7.43, -10.12, 25.285], [-12.0, -11.458, 25.282], [-8.163, -12.721, 25.25], [-12.736, -14.073, 25.261], [-8.941, -15.395, 25.299], [-13.538, -16.719, 25.27], [-9.703, -18.043, 25.32], [-8.922, -8.11, 25.285], [-12.802, -6.77, 25.281], [-9.763, -10.726, 25.331], [-13.493, -9.461, 25.343], [-10.421, -13.43, 25.304], [-14.308, -12.076, 25.337], [-11.228, -16.071, 25.258], [-15.05, -14.728, 25.294], [-9.321, -9.432, 27.348], [-13.148, -8.106, 27.348], [-10.086, -12.083, 27.348], [-13.913, -10.757, 27.348], [-10.852, -14.734, 27.348], [-14.679, -13.409, 27.348], [-11.617, -17.386, 27.348], [-15.444, -16.06, 27.348], [-10.852, -7.443, 27.348], [-7.025, -8.769, 27.348], [-11.617, -10.094, 27.348], [-7.79, -11.42, 27.348], [-12.382, -12.746, 27.348], [-8.556, -14.072, 27.348], [-13.148, -15.397, 27.348], [-9.321, -16.723, 27.348], [-11.234, -8.769, 29.369], [-7.408, -10.094, 29.369], [-12.0, -11.42, 29.369], [-8.173, -12.746, 29.369], [-12.765, -14.072, 29.369], [-8.938, -15.397, 29.369], [-13.531, -16.723, 29.369], [-9.704, -18.049, 29.369], [-8.938, -8.106, 29.369], [-12.765, -6.78, 29.369], [-9.704, -10.757, 29.369], [-13.531, -9.432, 29.369], [-10.469, -13.409, 29.369], [-14.296, -12.083, 29.369], [-11.234, -16.06, 29.369], [-15.061, -14.734, 29.369]]}, "run_times": ["search of a film's placings with PET-MAD (196 atoms): 191 s on 16 vCPUs (AMD EPYC).", "r²SCAN+rVV10 relaxation of a slab, 6 runs (64 to 196 atoms): 59 to 2,481 s each on 16 vCPUs (AMD EPYC)."]}